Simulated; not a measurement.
{"formula": "Zr3FePd12", "space_group": "P4/mmm", "property": "magnetic ground state among collinear orders", "method": {"name": "r²SCAN", "program": "dft", "known_error": "On metals of V to Ni other than oxides and halides in our tests, it told rightly whether a magnet has a net moment or is an antiferromagnet in 82 of 96, made strong magnets' net moments 14% too large on average, and gave moments to 13 of 22 that have no magnetic order. Its competing phases and elements may have used any of our builds. Put on one zero, their energies agreed within 0.13 meV per atom in nine of ten, but about one magnetic run in fifty ended in another state."}, "notes": ["The moments are spins alone, and a site's is that within a sphere whose radius is about 0.4 of its atom's shortest bond.", "A label such as Pd5 counts that element's sites, in the structure's order.", "Plain r²SCAN's moments in the antiferromagnetic metals that we tested were about right where the measured ones are large, but 1 to 2 μB too high where those are about 2 μB or less. Plain r²SCAN also gives moments, small or large, to many metals that have no magnetic order."], "caution": "Some of these results are doubtful; see the notes after them.", "structure": {"cell": {"a": 3.974, "c": 15.814}, "sites": [["Zr", "1a", 0, 0, 0], ["Zr", "2g", 0, 0, 0.2575], ["Fe", "1b", 0, 0, 0.5], ["Pd", "1c", 0.5, 0.5, 0], ["Pd", "1d", 0.5, 0.5, 0.5], ["Pd", "2h", 0.5, 0.5, 0.2525], ["Pd", "4i", 0, 0.5, 0.1263], ["Pd", "4i", 0, 0.5, 0.38]], "relaxed_in": "r²SCAN", "starting_structure": "a calculated one from the Alexandria database"}, "values": {"magnetic_order": "antiferromagnetic", "kind_of_order_is_decided_in_this_method": true, "net_moment_μB_per_formula_unit": 0.0, "site_moments_μB": {"Fe": [3.67, -3.67], "Pd5": [0.06, -0.06, 0.0]}, "list_of_orders": [{"order": "the ground state's order (spins opposed in half of the Fe–Fe pairs at 3.97 Å and all at 15.81 Å)", "energy_meV_per_magnetic_atom": -30}, {"order": "spins opposed in half of the Fe–Fe pairs at 3.97 Å and none at 15.81 Å", "energy_meV_per_magnetic_atom": -30}, {"order": "parallel spins", "energy_meV_per_magnetic_atom": 0}, {"order": "spins opposed in none of the Fe–Fe pairs at 3.97 Å and all at 15.81 Å", "energy_meV_per_magnetic_atom": 6.5}, {"order": "spins opposed in all of the Fe–Fe pairs at 3.97 Å and all at 15.81 Å", "energy_meV_per_magnetic_atom": 12.2}]}, "ground_state": {"method": "r²SCAN", "program": "dft", "energy_above_hull_meV_per_atom": 0}, "notes_on_the_results": {"notes": ["By their coarse meshes of k-points, the list's energies can be several meV off.", "Spins are opposed in half of the Fe–Fe pairs at 3.97 Å and in all at 5.62 Å. The spins form alternating (101) layers, 3.9 Å apart.", "This is the lowest state found from seven collinear starts. The list's distances and energies, per Fe, are from rougher runs with fewer k-points, on the structure relaxed from parallel spins. With the full k-points, and relaxed only where that promised a gain, this state lies 29 meV per Fe below parallel spins. Relaxing this order promised next to no gain, so its structure is the one to which the parallel start relaxed. The list leaves out further states, from +13.0 up."]}}